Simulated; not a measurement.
{"formula": "Rb2MnSnO4", "space_group": "I-4", "property": "effective masses", "method": {"name": "r²SCAN+U without spin–orbit coupling or phonons, as the bare bands' conductivity masses, averaged over each edge's carriers at 300 K", "program": "The DFT code and BoltzTraP2 26.3.1"}, "notes": ["A carrier's mass is the harmonic mean over directions.", "The distance to the next band is the least at one k-point, among the states within 0.1 eV of the edge.", "The masses are averaged over magnetic domains.", "The moments are held in their order, which a real crystal may have lost at 300 K. Another order, even of nearly the same energy, can halve or double a heavy mass.", "These masses can depend strongly on the U, and with the same U two codes differed by a quarter in one of our tests. Real carriers in such a crystal may hop as small polarons, which are left out.", "The remaining notes are on the crystal's structure and ground state.", "In our tests on oxides of divalent Mn or Ni, the gap in r²SCAN with a U was mostly too narrow, by up to 1.8 eV.", "r²SCAN+U can choose the wrong magnetic order, or give one to a crystal that really has none."], "caution": "Some of these results are doubtful; see the notes after them.", "structure": {"cell": {"a": 6.108, "c": 7.983}, "sites": [["Rb", "2a", 0, 0, 0], ["Rb", "2c", 0, 0.5, 0.25], ["Mn", "2b", 0, 0, 0.5], ["Sn", "2d", 0, 0.5, 0.75], ["O", "8g", 0.1352, 0.2627, 0.6202]], "relaxed_in": "r²SCAN+U (U = 1.7 eV on Mn)", "starting_structure": "a calculated one from the Alexandria database"}, "values": {"electron_mass_mₑ": 0.41, "electron_masses_by_direction_mₑ": {"in the ab plane": 0.42, "along c": 0.39}, "electron_density_of_states_mass_mₑ": 0.4, "effective_density_of_conduction_states_at_300_K_per_cm3": 6.4e+18, "distance_to_the_next_conduction_band_of_its_spin_eV": 1.69, "hole_mass_mₑ": 9.3, "hole_masses_by_direction_mₑ": {"in the ab plane": 14, "along c": 5.7}, "hole_density_of_states_mass_mₑ": 8.0, "effective_density_of_valence_states_at_300_K_per_cm3": 5.7e+20, "distance_to_the_next_valence_band_of_its_spin_eV": 0.5}, "ground_state": {"method": "r²SCAN+U", "program": "dft", "energy_above_hull_meV_per_atom": 30, "magnetic_order": "antiferromagnetic", "kind_of_order_is_decided_in_this_method": false}, "notes_on_the_results": {"notes": ["The magnetic cell is twice as large as the crystal's primitive cell. That folds the bands, so the next band can be the same one, brought from another wavevector.", "The remaining notes are on the crystal's structure and ground state.", "The magnetic order is undecided, since the lowest states are too close to rank with confidence.", "The gap depends on the order: in r²SCAN+U and on the same k-points, another state, with a net moment of 5.0 μB per formula unit, has a gap that is 0.31 eV narrower."], "on_the_method": {"known_error": "We have no test on magnets or on bands as narrow as its holes', whose masses depend strongly on the functional and the U, and whose real carriers often hop as small polarons."}}, "run_times": {"this_property": ["r²SCAN+U single point with band energies, 6 runs (16 atoms, 144 k-points, spin-polarised): from 31 s to 2.8 min (both of those: bands at 320 k-points) on 16 vCPUs, summing to 7.5 min.", "BoltzTraP2, band interpolation and Boltzmann transport (16 atoms, 4 bands, 325 irreducible k-points): 11 s on 4 vCPUs (AMD EPYC).", "Together these used 2.0 vCPU-hours."]}}